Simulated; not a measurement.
{"material": "amorphous Ti₆₆Al₂₃Hf₁₁ oxide", "family": "amorphous high-κ oxides", "design": {"base": "Ti", "second": "Al", "second_percent": 23, "third": "Hf", "third_percent": 11, "fourth": null, "fourth_percent": 0, "nitrogen": 0}, "nominal_atomic_percent": {"Al": 7.97, "Hf": 3.81, "O": 65.34, "Ti": 22.88}, "method": "One cell of this glass, which learned potentials quenched from the melt and DFT then relaxed. One cell's values scatter about the glass's. Springs kept the hot anions from pairing. So fast a quench leaves more disorder than a real glass has, and the composition may really crystallise or unmix. VASP then calculated the cells in r²SCAN+rVV10 at one k-point, without spin. A cell counts as relaxed if no force is over 0.15 eV/Å. A learned potential proposes how the ions follow a strain or a field, and directions in which it slides are pinned. That can leave one cell's modulus a fifth too high. The moduli are Voigt's averages, an upper bound. Neighbours are counted within 1.32 times the cation's usual distance to its three nearest anions, and their means are over the cations. The mean bond length averages each kind of bond's median. The formation energy is from the elements' crystals and molecules, whose runs had their own cutoff and k-meshes, with no correction. The electrons' responses are plain r²SCAN's. The spectrum is of independent electrons on a finer mesh, with the empty bands raised by HSE06's shift. Tauc's line is fitted where α is 30,000 to 200,000 per cm, and no gap is given where it ends well below the cells' lowest transitions. The index is at 633 nm, from ε∞ in a finite field, with that spectrum's dispersion.", "check_against_measurements": {"summary": "Against measurements on dense films and bulk glasses of oxides and oxynitrides, this method's mean error, and its root-mean-square error in a change, were: density 1% low and 5% (45 cases); Young's modulus 18% low and 21% (29 cases); index 1% high and 3% (34 cases); dielectric constant κ 3% low and 37% (76 cases); Tauc gap 13% low and 23% (31 cases, and 1 with no value). Over amorphous materials of all sorts, they were 1% high and 2% for 50 bond lengths, and 1% high and 13% for 53 coordination numbers. No formation energy or thermal conductivity was compared.", "properties": {"density": {"bar": "met", "least_change_taken_as_resolved": "12%"}, "Young's modulus": {"bar": "missed, with an error in a change of 21% (23% among films), against a bar of 11% and 64% for predicting no change", "least_change_taken_as_resolved": "26%"}, "refractive index": {"bar": "missed, with an error in a change of 4.1% among films, against a bar of 3.5% and 19% for predicting no change", "least_change_taken_as_resolved": "7%"}, "dielectric constant κ": {"bar": "missed, with an error in a change of 37% (45% among films), against a bar of 15% and 90% for predicting no change", "least_change_taken_as_resolved": "57%"}, "Tauc gap": {"bar": "missed, with an error in a change of 23%, against a bar of 9% and 39% for predicting no change", "least_change_taken_as_resolved": "26%"}, "mean bond length": {"bar": "missed, with an error in a change of 2.7% among films, against a bar of 2% and 22% for predicting no change", "least_change_taken_as_resolved": "4%"}, "mean coordination number": {"bar": "missed, with an error in a change of 13% (15% among films), against a bar of 10% and 69% for predicting no change", "least_change_taken_as_resolved": "17%"}}}, "atoms_in_the_cell": {"Al": 8, "Hf": 4, "O": 66, "Ti": 23}, "density_g_per_cm3": 4.615, "youngs_modulus_gpa": 126.653, "mean_coordination": 5.486, "mean_bond_length_angstrom": 1.941, "formation_energy_ev_per_atom": -3.33, "static_dielectric_constant": 23.579, "refractive_index": 2.244, "tauc_gap_ev": 4.116, "bulk_modulus_gpa": 117.322, "shear_modulus_gpa": 47.972, "electronic_dielectric_constant": 4.782, "hse06_gap_between_levels_at_gamma_ev": 3.923, "failures": [], "structure_from_the_learned_potential": {"cubic_cell_side_angstrom": 10.354, "positions_angstrom": {"Al": [[2.296, 4.384, 8.313], [0.673, 7.885, 1.901], [2.046, 7.113, 9.976], [3.522, 3.309, 3.848], [9.483, 1.066, 7.565], [8.491, 6.207, 3.003], [6.823, 0.802, 6.134], [0.702, 9.385, 4.174]], "Hf": [[9.41, 5.084, 0.655], [6.045, 8.334, 4.488], [3.208, 6.892, 3.428], [8.355, 3.338, 4.086]], "O": [[3.352, 10.052, 1.665], [6.916, 7.132, 5.965], [1.428, 2.834, 8.569], [0.352, 6.243, 9.925], [0.194, 8.957, 5.775], [7.559, 5.715, 1.278], [8.022, 9.076, 4.724], [4.596, 6.628, 5.08], [9.878, 1.949, 3.559], [1.817, 0.393, 4.214], [9.938, 9.289, 2.792], [7.119, 2.98, 2.415], [7.198, 1.616, 4.585], [9.126, 6.065, 6.575], [1.842, 7.352, 8.111], [9.791, 8.094, 7.828], [8.579, 5.172, 8.984], [3.154, 4.869, 3.083], [1.029, 4.078, 0.986], [8.285, 0.696, 9.701], [5.985, 8.877, 0.549], [5.659, 6.323, 9.821], [10.317, 3.847, 5.081], [5.972, 2.175, 6.947], [8.018, 0.779, 1.953], [4.596, 7.711, 7.542], [2.682, 9.855, 8.488], [4.167, 3.717, 0.963], [7.64, 3.922, 5.982], [6.655, 3.107, 9.552], [8.09, 0.128, 7.099], [0.931, 8.649, 0.286], [1.699, 8.25, 3.297], [5.385, 10.054, 8.765], [2.147, 6.647, 1.508], [9.181, 3.023, 0.591], [4.866, 6.761, 2.258], [4.43, 1.713, 3.481], [9.397, 4.449, 2.711], [3.534, 8.106, 10.166], [3.59, 1.165, 6.92], [9.553, 6.83, 4.448], [3.502, 1.252, 10.074], [2.68, 2.934, 5.397], [1.938, 2.631, 2.952], [0.494, 0.999, 0.972], [6.22, 9.921, 3.117], [7.357, 8.052, 8.557], [3.883, 3.128, 8.481], [0.867, 5.138, 7.372], [5.588, 9.858, 5.92], [2.735, 5.394, 9.721], [0.321, 1.338, 6.252], [0.291, 0.12, 8.581], [3.425, 5.05, 7.052], [7.28, 7.642, 2.817], [4.092, 8.793, 3.94], [1.947, 6.355, 5.148], [5.781, 1.38, 0.886], [9.761, 6.736, 1.862], [4.978, 3.888, 5.018], [8.551, 8.988, 0.593], [8.906, 2.671, 7.922], [6.094, 5.075, 7.435], [2.745, 8.813, 6.261], [7.28, 5.246, 3.964]], "Ti": [[0.256, 5.53, 5.53], [6.188, 6.952, 1.128], [7.673, 2.068, 0.54], [0.379, 2.537, 1.996], [4.857, 2.605, 10.17], [6.273, 1.411, 2.924], [6.298, 5.188, 5.483], [7.082, 9.544, 9.488], [10.092, 10.048, 0.017], [4.379, 2.936, 6.639], [1.186, 8.96, 7.48], [4.214, 9.65, 0.02], [8.12, 9.382, 2.436], [1.032, 2.154, 4.875], [10.011, 6.285, 8.239], [7.619, 3.807, 7.98], [3.258, 6.726, 6.505], [3.456, 0.047, 3.339], [4.141, 9.647, 7.178], [6.069, 6.782, 8.172], [2.647, 4.804, 1.182], [8.829, 7.935, 5.92], [2.555, 1.475, 8.531]]}}, "structure_relaxed_by_dft": {"cubic_cell_side_angstrom": 10.356, "positions_angstrom": {"Al": [[2.298, 4.413, 8.329], [0.678, 7.877, 1.902], [2.028, 7.143, 9.956], [3.507, 3.316, 3.861], [9.483, 1.027, 7.577], [8.5, 6.191, 2.979], [6.807, 0.848, 6.163], [0.703, 9.415, 4.135]], "Hf": [[9.414, 5.073, 0.626], [6.054, 8.365, 4.502], [3.21, 6.899, 3.437], [8.359, 3.329, 4.085]], "O": [[3.346, 10.104, 1.695], [6.961, 7.159, 5.937], [1.437, 2.857, 8.601], [0.341, 6.231, 9.871], [0.202, 8.968, 5.731], [7.569, 5.693, 1.279], [8.066, 9.079, 4.647], [4.626, 6.648, 5.079], [9.879, 1.925, 3.601], [1.825, 0.405, 4.23], [9.971, 9.301, 2.734], [7.129, 2.971, 2.408], [7.174, 1.638, 4.598], [9.113, 6.011, 6.517], [1.903, 7.389, 8.079], [9.79, 8.022, 7.742], [8.516, 5.139, 8.968], [3.148, 4.877, 3.094], [1.033, 4.097, 1.006], [8.243, 0.689, 9.716], [5.979, 8.859, 0.598], [5.615, 6.303, 9.845], [10.324, 3.831, 5.096], [6.044, 2.26, 7.022], [8.016, 0.768, 1.96], [4.643, 7.719, 7.542], [2.581, 9.941, 8.342], [4.129, 3.684, 0.98], [7.647, 3.935, 5.963], [6.625, 3.09, 9.583], [8.096, 0.124, 7.052], [0.915, 8.633, 0.282], [1.704, 8.255, 3.303], [5.382, 10.02, 8.798], [2.152, 6.672, 1.498], [9.176, 3.015, 0.578], [4.851, 6.713, 2.235], [4.423, 1.726, 3.506], [9.411, 4.413, 2.698], [3.494, 8.197, 10.118], [3.7, 1.213, 6.919], [9.583, 6.816, 4.417], [3.536, 1.211, 10.013], [2.686, 2.951, 5.429], [1.915, 2.656, 3.003], [0.487, 1.026, 0.997], [6.223, 9.935, 3.13], [7.377, 8.022, 8.598], [3.882, 3.172, 8.506], [0.861, 5.144, 7.376], [5.59, 9.895, 5.915], [2.73, 5.428, 9.73], [0.401, 1.324, 6.34], [0.173, 0.007, 8.618], [3.427, 5.055, 7.057], [7.264, 7.629, 2.807], [4.118, 8.778, 3.899], [1.97, 6.36, 5.158], [5.758, 1.357, 0.91], [9.774, 6.715, 1.844], [4.978, 3.907, 5.031], [8.529, 8.973, 0.615], [8.876, 2.629, 7.921], [6.082, 5.086, 7.406], [2.806, 8.799, 6.218], [7.3, 5.242, 3.954]], "Ti": [[0.294, 5.519, 5.531], [6.194, 6.929, 1.152], [7.666, 2.069, 0.545], [0.365, 2.553, 2.019], [4.847, 2.594, 10.18], [6.261, 1.422, 2.928], [6.305, 5.231, 5.467], [7.091, 9.515, 9.536], [10.068, 10.037, 0.074], [4.401, 3.012, 6.661], [1.168, 8.951, 7.428], [4.269, 9.674, 0.104], [8.114, 9.388, 2.503], [1.036, 2.157, 4.912], [9.913, 6.218, 8.218], [7.548, 3.72, 7.919], [3.275, 6.757, 6.525], [3.462, 0.05, 3.38], [4.15, 9.65, 7.189], [6.078, 6.765, 8.225], [2.653, 4.825, 1.184], [8.86, 7.896, 5.876], [2.577, 1.509, 8.481]]}}, "run_times": ["melt and quench on the learned potential PET-MAD-S 1.6 (with VASP's single points, to correct its pressure), 6 runs (98 to 101 atoms): 3,634 to 3,937 s each on 4 vCPUs (Intel Xeon).", "r²SCAN+rVV10 relaxation in VASP, 6 runs (98 to 101 atoms): 528 to 5,653 s each on 16 vCPUs (AMD EPYC).", "r²SCAN response to a field in VASP, 4 runs (101 atoms): 1,757 to 2,026 s each on 16 vCPUs (AMD EPYC).", "r²SCAN+rVV10 force constants in VASP, 4 runs (101 atoms): 788 to 1,023 s each on 16 vCPUs (AMD EPYC).", "r²SCAN+rVV10 elastic constants in VASP, 5 runs (98 to 101 atoms): 1,145 to 2,844 s each on 16 vCPUs (AMD EPYC).", "HSE06 levels in VASP, 4 runs (101 atoms): 267 to 495 s each on 16 vCPUs (AMD EPYC).", "r²SCAN optical spectrum in VASP, 4 runs (101 atoms): 566 to 852 s each on 16 vCPUs (AMD EPYC).", "r²SCAN+rVV10 elastic constants in VASP, with no result: 3,229 s on 16 vCPUs (AMD EPYC)."]}